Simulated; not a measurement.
{"formula": "RuIrZnGe", "space_group": "F-43m", "property": "relaxed structure and formation energy", "method": {"name": "r²SCAN", "program": "our DFT code", "known_error": "On alloys and other crystals with few anions or none in our tests, it missed measured formation enthalpies by 0.05 eV per atom and volumes by 1.5% on average. Its competing phases and elements may have used any of our builds. Put on one zero, their energies agreed within 0.13 meV per atom in nine of ten, but about one magnetic run in fifty ended in another state."}, "notes": ["A learned potential took the relaxation's first steps, and DFT finished it. No distortion of lower symmetry was looked for, except any that an order of spins or orbitals brings, so the crystal may be unstable against one.", "The values with spin–orbit coupling rest on a further run, with no atom moved. All the others leave it out. In our tests on six compounds, our DFT code and VASP differed by 0.01 eV per atom on average in the coupling's effect on the formation energy.", "The hull is built from a list of measured and predicted phases of these elements, in the same method. Most of those were relaxed by a learned potential and then loosely by DFT, which in a few left the potential's cell as it was.", "In our tests the cohesive energies of 22 transition metals missed by 0.4 eV per atom on average, and a compound carries its elements' errors in proportion.", "The states at the Fermi level are averaged over about 0.1 eV.", "The formation energy is relative to hcp Ru, fcc Ir, hcp Zn and diamond Ge.", "Our list of phases has no other structure of this formula, so none was compared."], "structure": {"cell": {"a": 5.996}, "sites": [["Ru", "4a", 0, 0, 0], ["Ir", "4b", 0.5, 0.5, 0.5], ["Zn", "4c", 0.25, 0.25, 0.25], ["Ge", "4d", 0.75, 0.75, 0.75]], "relaxed_in": "r²SCAN", "before_relaxation": {"source": "a calculated one from the Alexandria database", "space_group": "F-43m", "cell": {"a": 6.066}, "sites": [["Ru", "4a", 0, 0, 0], ["Ir", "4b", 0.5, 0.5, 0.5], ["Zn", "4c", 0.25, 0.25, 0.25], ["Ge", "4d", 0.75, 0.75, 0.75]]}}, "values": {"formation_energy_eV_per_atom": -0.25, "energy_above_hull_meV_per_atom": 19, "cohesive_energy_eV_per_atom": 4.94, "band_gap_eV": 0.0, "states_at_fermi_level_per_eV_per_atom": 0.26, "unenhanced_sommerfeld_coefficient_mJ_per_K2_per_mol_of_atoms": 0.61, "density_g_per_cm3": 13.29, "volume_Å3_per_atom": 13.47, "magnetic_order": "none", "formation_energy_with_spin_orbit_eV_per_atom": -0.237, "band_gap_with_spin_orbit_eV": 0.0, "states_at_fermi_level_with_spin_orbit_per_eV_per_atom": 0.27, "dimensions_of_bonding": 3, "is_polar": false, "nearest_neighbours_Å": {"Ir–Zn": 2.6, "Ru–Ge": 2.6, "Ru–Zn": 2.6}, "neighbours": {"Ru": "4 Zn at 2.60 Å, 4 Ge at 2.60 Å and 6 Ir at 3.00 Å", "Ir": "4 Zn at 2.60 Å, 4 Ge at 2.60 Å and 6 Ru at 3.00 Å", "Zn": "4 Ir at 2.60 Å, 4 Ru at 2.60 Å and 6 Ge at 3.00 Å", "Ge": "4 Ru at 2.60 Å, 4 Ir at 2.60 Å and 6 Zn at 3.00 Å"}, "lowest_mixture_of_other_formulas": [{"formula": "Ir4Zn9", "space_group": "I4/mmm", "share_of_atoms": 0.361, "formation_energy_eV_per_atom": -0.305, "structure_is_from": "our own calculations"}, {"formula": "Ru2Ge3", "space_group": "Pbcn", "share_of_atoms": 0.265, "formation_energy_eV_per_atom": -0.326, "structure_is_from": "the Materials Project"}, {"formula": "Ru3Ir", "space_group": "P6_3/mmc", "share_of_atoms": 0.192, "formation_energy_eV_per_atom": -0.058, "structure_is_from": "the Materials Project"}, {"formula": "IrGe", "space_group": "Pnma", "share_of_atoms": 0.182, "formation_energy_eV_per_atom": -0.335, "structure_is_from": "the Materials Project"}], "energy_above_that_mixture_meV_per_atom": 19}, "notes_on_the_results": {"notes": ["No lower state came from starting with parallel spins."]}, "run_times": {"relaxation_and_ground_state": ["The learned potential PET-MAD, first guess at the structure, which DFT may not use (4 atoms): 17 s on 4 vCPUs (AMD EPYC).", "Our DFT code, r²SCAN single point, 4 runs (4 atoms): from 6 s to 7 s (both of those: 9×9×9 k-mesh, spin-polarised, light settings) on 4 vCPUs (AMD EPYC), summing to 26 s.", "Our DFT code, r²SCAN relaxation, 2 runs (4 atoms, 4 steps): 7 s (9×9×9 k-mesh) and 9 s (16×16×16 k-mesh) on 4 vCPUs (AMD EPYC).", "Our DFT code, r²SCAN single point with band energies (4 atoms, 9×9×9 k-mesh, bands at 145 k-points): 8 s on 4 vCPUs (AMD EPYC).", "Our DFT code, r²SCAN single point with density of states (4 atoms, 14×14×14 k-mesh): 9 s on 4 vCPUs (AMD EPYC).", "Our DFT code, r²SCAN+SOC single point with density of states (4 atoms, 14×14×14 k-mesh): 11 s on 16 vCPUs (AMD EPYC).", "Together these used 8.0 vCPU-minutes."]}}